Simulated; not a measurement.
{"formula": "MgSnP2", "space_group": "I-42d", "property": "Seebeck coefficient against doping and temperature", "of": {"carriers": "electrons"}, "method": {"name": "Boltzmann equation at a constant relaxation time, on HSE06's bands with spin–orbit coupling, as our own script fitted them to its levels and r²SCAN's", "program": "The DFT code and BoltzTraP2 26.3.1"}, "notes": ["BoltzTraP2 interpolated the bands from 178 k-points that symmetry leaves distinct, and misses further points near the edges by about 2 meV.", "Each mass is that of one parabolic band with as many electrons and the same conductivity or Seebeck coefficient.", "The values without an axis are for grains of all orientations side by side.", "While one sign of carrier conducts, the coefficient depends on how the relaxation time changes with energy, and not on its length. The second set of values has scattering in proportion to the density of states, which in doped crystals missed measurements by more, nearly always falling short, and sometimes had the wrong sign.", "Doping only moves the Fermi level in the static crystal's bands, which is crude at 10²¹ per cm³. Phonon drag and polarons are left out, and whether the crystal can be so doped or so heated isn't calculated.", "The remaining notes are on the crystal's structure and ground state.", "The gap in r²SCAN is typically 20 to 30% too narrow, by our tests."], "caution": "Some of these results are doubtful; see the notes after them.", "structure": {"cell": {"a": 5.901, "c": 11.496}, "sites": [["Mg", "4a", 0, 0, 0], ["Sn", "4b", 0, 0, 0.5], ["P", "8d", 0.2537, 0.25, 0.125]], "relaxed_in": "r²SCAN", "starting_structure": "a calculated one from the Materials Project"}, "values": {"net_doping_per_cm3": [1e+18, 1e+19, 1e+20, 1e+21], "seebeck_coefficient_microvolt_per_K": {"300 K": [-265, -104, -91, -62], "600 K": [-402, -234, -175, -110], "900 K": [-568, -383, -253, -146]}, "seebeck_coefficient_with_scattering_by_density_of_states_microvolt_per_K": {"300 K": [-212, -59, 60, -13], "600 K": [-304, -122, 16, 8], "900 K": [-394, -202, -41, 23]}, "seebeck_coefficient_by_axis_microvolt_per_K": {"a": {"300 K": [-266, -104, -91, -64], "600 K": [-404, -234, -178, -115], "900 K": [-572, -387, -258, -153]}, "c": {"300 K": [-264, -103, -91, -57], "600 K": [-400, -231, -171, -100], "900 K": [-559, -373, -242, -130]}}, "conductivity_over_relaxation_time_1e18_per_ohm_m_s": {"300 K": [0.16, 1.5, 9.3, 59], "600 K": [0.13, 1.2, 8.3, 55], "900 K": [0.088, 0.84, 6.9, 49]}, "conductivity_over_relaxation_time_by_axis_1e18_per_ohm_m_s": {"a": {"300 K": [0.16, 1.5, 9.4, 61], "600 K": [0.13, 1.2, 8.4, 57], "900 K": [0.089, 0.86, 7.1, 52]}, "c": {"300 K": [0.16, 1.4, 9.1, 55], "600 K": [0.13, 1.2, 8.0, 50], "900 K": [0.084, 0.81, 6.5, 43]}}, "fermi_level_above_the_conduction_band_bottom_eV": {"300 K": [-0.01, 0.09, 0.27, 0.44], "600 K": [-0.09, 0.04, 0.22, 0.41], "900 K": [-0.24, -0.06, 0.14, 0.38]}, "conductivity_mass_in_electron_masses": {"300 K": [0.18, 0.19, 0.3, 0.48], "600 K": [0.22, 0.24, 0.34, 0.52], "900 K": [0.32, 0.33, 0.41, 0.57]}, "seebeck_mass_in_electron_masses": {"300 K": [0.17, 0.17, 0.69, 2.1], "600 K": [0.25, 0.3, 0.83, 2.0], "900 K": [0.59, 0.65, 1.1, 2.0]}, "highest_power_factor_over_relaxation_time_1e10_W_per_m_K2_s": {"300 K": 22, "600 K": 66, "900 K": 100}, "doping_at_that_power_factor_per_cm3": {"300 K": 1e+21, "600 K": 1e+21, "900 K": 1e+21}, "seebeck_coefficient_at_that_power_factor_microvolt_per_K": {"300 K": -62, "600 K": -110, "900 K": -146}, "with_a_coefficient_of_at_least_100_microvolt_per_K": {"highest_power_factor_over_relaxation_time_1e10_W_per_m_K2_s": {"300 K": 1.6}, "doping_at_that_power_factor_per_cm3": {"300 K": 6e+18}, "seebeck_coefficient_at_that_power_factor_microvolt_per_K": {"300 K": -129}}, "gap_of_these_bands_eV": 2.09}, "ground_state": {"method": "r²SCAN", "program": "dft", "energy_above_hull_meV_per_atom": 0, "magnetic_order": "none"}, "notes_on_the_results": {"notes": ["The bands are r²SCAN's, corrected by a fit to HSE06's own levels at 48 k-points. Near the edges the fit misses a point that is left out of it by about 3 meV, on average.", "The bands have a gap of 2.09 eV, against a gap of 1.76 eV in r²SCAN with spin–orbit coupling.", "Within 0.3 eV of their bottom, the conduction bands have minima at Γ (one valley), at Γ (one valley, 0.23 eV higher) and at a point near k = (0.11, 0, 1) (4 valleys, 0.26 eV higher). Here k is in the reciprocal axes of the conventional cell. Valleys with a barrier of under 15 meV between them count as one.", "The highest power factor is sought among the dopings of 10¹⁷ to 10²¹ per cm³ that give the coefficient the carriers' own sign, and leave the Fermi level within 0.5 eV of the gap. At 300, 600 and 900 K it is still rising at one of those limits. At 300 K its coefficient is under 100 μV/K in size, so the carriers' own conduction of heat would leave a poor thermoelectric."], "on_the_method": {"known_error": "In our only tests with gaps over 1 eV in r²SCAN, on three oxides and TiCoSb, whose gaps reach 2.2 eV, it fell short of all 14 measured coefficients, typically by a third."}}, "run_times": {"this_property": ["r²SCAN+SOC single point with band energies, 3 runs (8 atoms, 75 k-points): from 14 s (bands at 27 k-points) to 27 s (bands at 108 k-points) on 16 vCPUs (AMD EPYC), summing to 66 s.", "r²SCAN+SOC single point with band energies, 2 runs (8 atoms, 75 k-points): 16 s (bands at 3 k-points) and 22 s (bands at 8 k-points) on 4 vCPUs (AMD EPYC).", "Gaussian-process model of a hybrid's correction to the bands, 3 runs: 1 to 2 s each on 4 vCPUs (AMD EPYC), summing to 4 s.", "HSE06+SOC single point with band energies, 2 runs (8 atoms, 32 k-points, light settings): 1.9 min (bands at 18 k-points) and 3.4 min (bands at 22 k-points) on 16 vCPUs (AMD EPYC).", "BoltzTraP2, band interpolation and Boltzmann transport (8 atoms, 18 bands, 178 irreducible k-points): 10 s on 4 vCPUs (AMD EPYC).", "BoltzTraP2, band interpolation and search for valleys (8 atoms, 18 bands, 178 irreducible k-points): 10 s on 4 vCPUs (AMD EPYC).", "Together these used 1.8 vCPU-hours."]}}